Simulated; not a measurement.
{"material": "GaN with Sc on 16.7% of the cation sites, as a (0001) film at -3% biaxial strain", "series": ["GaN with n Sc on cation sites, in a cell of 48 formula units, as a film at -3% strain: the number n changes", "GaN with 8 Sc on cation sites, in a cell of 48 formula units, as a film: the strain changes", "GaN with 8 X on cation sites, in a cell of 48 formula units, as a film at -3% strain: the element X changes"], "method": "Plane-wave PAW DFT in our DFT code, with static nuclei, in a neutral periodic cell of 48 formula units, Ga40Sc8N48. Structures were searched with the learned potential PET-MAD, which also proposed the steps, and relaxed on r²SCAN+rVV10's forces at the k-point (¼, ¼, ¼). Values in r²SCAN, PBEsol and LDA are each relaxed again in that functional, on its own lattice, and HSE06's are single points on the r²SCAN+rVV10 structures. Energies, gaps and charges are taken on four k-points that include Γ, after a search for lower electronic states, which also tries spin in the main method, and in the others if the gap is narrow. A gap is between the last filled and the first empty level there, a defect's included. The smooth cutoff is centred at 570 eV, or 510 eV in HSE06. The film is a bulk cell with no surfaces, whose plane is held at this strain from the same composition's stress-free wurtzite phase (positive is tensile). Its height is free. The cations are in one fixed quasi-random arrangement. Coordinations are Hoppe's effective ones, with their weighted bond lengths. The dopants' and vacancies' sites aren't searched again in the reversed state, so it can differ in energy. Uniform reversal is a climbing elastic band on which the columns of atoms along c are held in step. The atoms are otherwise free. A barrier is its top over the starting state. That top wasn't tested for a second unstable direction, so a lower way may lie beside it. The polarisation is half the charge that a reversal moves along c, by Berry phases. Those phases, and the images' and the reversed state's energies, are at (¼, ¼, ¼). The steepest slope is the field along c at which the band's own path would run downhill throughout. Nothing is relaxed in a field, so it only estimates the intrinsic coercive field. Real films switch by nuclei and moving walls, at lower fields. The free path holds no atoms, and its barrier depends on the cell's size. It was searched with PET-MAD, on which its way between the saddles rests. The other methods have only the saddle that is highest in the main one.", "known_errors": ["The checks against measurements give mean differences, for r²SCAN+rVV10 unless another method is named. Our marks were set beforehand. A value's is in brackets, and changes between compositions or stresses have to be within 50% of their size, with 80% going the right way.", "The polarisation, against the remanent one of AlScN, AlBN, AlYN, AlGdN, GaScN and ZnMgO films: 7% off on 15 values (mark 10%); the changes are 37% off; 6 of 6 go the right way. This met our marks.", "The steepest slope of a uniform reversal's energy against its polarisation, in stress-free cells, against alloy films' coercive fields: 4.0 times as large on 9 values (mark 50%). This missed our marks. In clamped AlScN it's 6 times. Films switch by nuclei and moving walls.", "That slope's relative changes, against those of coercive fields: the changes are 39% off; 12 of 14 go the right way. This met our marks.", "Barriers have no measured values. Other dopants weren't checked, nor the effects of vacancies.", "VASP's r²SCAN+rVV10 differs by 1% on 6 barriers (of 228 meV per formula unit on average).", "In undoped crystals, on 24 barriers (of 409 meV per formula unit on average), the differences from the RPA are 3% for r²SCAN+rVV10, 4% for r²SCAN, 8% for PBEsol, 4% for LDA and 2% for HSE06.", "The free path is searched twice, the second time harder, and the lower sound one is kept. ", "Our DFT code warns that the Berry phases' mesh is coarse, but 2×2×4 k-points changed 7 polarisations by 0.2% at most.", "Another quasi-random arrangement of the dopants changed 12 uniform barriers by 4% on average, and 19 meV per formula unit at most."], "starting_state": {"r²SCAN+rVV10": {"a_A": 3.138, "c_A": 5.309, "c_over_a": 1.692, "mean_u": 0.3704, "least_and_most_buckling_of_a_column_A": [0.57, 0.73], "volume_per_cation_site_A3": 22.64, "by_element": {"Ga": {"coordination": 4.0, "bond_A": 1.926, "bader_charge_e": 1.66}, "Sc": {"coordination": 4.0, "bond_A": 2.042, "bader_charge_e": 1.88}, "N": {"coordination": 3.9, "bond_A": 1.94, "bader_charge_e": -1.7}}, "mean_stress_in_the_plane_GPa": -12.3}, "gap_eV": {"r²SCAN+rVV10": 2.86, "HSE06": 3.74}}, "uniform_reversal": {"by the layered hexagonal structure": {"motion": "Each buckled layer flattens, and buckles the other way.", "barrier_meV_per_formula_unit": {"r²SCAN+rVV10": 605.1, "r²SCAN": 583.0, "PBEsol": 570.2, "LDA": 601.7, "HSE06": 589.3}, "polarisation_uC_per_cm2": {"r²SCAN+rVV10": 139.8, "r²SCAN": 138.9, "PBEsol": 139.6, "LDA": 142.6}, "reversed_state's_energy_meV_per_formula_unit": {"r²SCAN+rVV10": 0.7, "r²SCAN": 0.7, "PBEsol": 0.6, "LDA": 0.7}, "no_field": "In r²SCAN+rVV10, r²SCAN, PBEsol and LDA the band takes another way, or is too irregular for one.", "r²SCAN+rVV10": {"anions'_mean_travel_against_the_cations_A": 1.376, "effective_charge_of_an_anion_over_that_travel_e": -2.87, "images": {"charge_switched_uC_per_cm2": [0.0, 0.7, 6.5, 27.0, 59.2, 96.7, 141.2, 181.2, 218.2, 249.9, 271.6, 278.9, 279.6], "energy_meV_per_formula_unit": [0.0, 9.2, 61.2, 216.1, 425.1, 568.0, 605.8, 576.1, 442.4, 239.0, 73.5, 11.8, 0.7], "largest_force_left_eV_per_A": 0.08}}, "top": {"r²SCAN+rVV10": {"a_A": 3.138, "c_A": 5.706, "c_over_a": 1.818, "mean_u": 0.4997, "least_and_most_buckling_of_a_column_A": [0.0, 0.0], "volume_per_cation_site_A3": 24.33, "by_element": {"Ga": {"coordination": 3.2, "bond_A": 1.844, "bader_charge_e": 1.64}, "Sc": {"coordination": 4.0, "bond_A": 2.054, "bader_charge_e": 1.91}, "N": {"coordination": 3.1, "bond_A": 1.866, "bader_charge_e": -1.68}}, "mean_stress_in_the_plane_GPa": -18.5}, "gap_eV": {"r²SCAN+rVV10": 1.89, "HSE06": 2.66}}}}, "lowest_free_path_found": {"search": "PET-MAD relaxed 10 paths, towards 1 reversed state. The one that was kept, by its r²SCAN+rVV10 top, began as the route by the layered hexagonal structure, taken by single columns. It has 22 high summits in PET-MAD, of which r²SCAN+rVV10 refined 1.", "barrier_meV_per_formula_unit": {"r²SCAN+rVV10": 116.5, "r²SCAN": 109.3, "PBEsol": 108.2, "LDA": 115.9, "HSE06": 106.0}, "r²SCAN+rVV10": {"barrier_eV_per_cell": 5.59, "barrier_over_the_lowest_uniform_one": 0.19, "columns_at_the_top": {"under a fifth of the way": 16, "on their way": 1, "over four fifths of the way": 7}}, "top": {"r²SCAN+rVV10": {"a_A": 3.138, "c_A": 5.441, "c_over_a": 1.734, "mean_u": 0.4505, "least_and_most_buckling_of_a_column_A": [-0.81, 0.8], "volume_per_cation_site_A3": 23.2, "by_element": {"Ga": {"coordination": 3.9, "bond_A": 1.918, "bader_charge_e": 1.67}, "Sc": {"coordination": 3.9, "bond_A": 2.039, "bader_charge_e": 1.88}, "N": {"coordination": 3.9, "bond_A": 1.932, "bader_charge_e": -1.7}}, "mean_stress_in_the_plane_GPa": -13.2}, "gap_eV": {"r²SCAN+rVV10": 2.7, "HSE06": 3.56}}}, "changes": {"from": "GaN with Sc on 16.7% of the cation sites, as a (0001) film at 0% biaxial strain", "the barrier to uniform reversal by the layered hexagonal structure, in meV per formula unit": {"r²SCAN+rVV10": 156.1, "r²SCAN": 137.1, "PBEsol": 145.3, "LDA": 158.1, "HSE06": 135.9, "methods_agree_on_the_sign": "yes"}, "the barrier on the lowest free path found, in meV per formula unit": {"r²SCAN+rVV10": 11.9, "r²SCAN": 10.4, "PBEsol": 10.7, "LDA": 11.8, "HSE06": 9.3, "methods_agree_on_the_sign": "yes"}, "the polarisation that reverses by the layered hexagonal structure, in μC/cm²": {"r²SCAN+rVV10": 13.6, "r²SCAN": 13.2, "PBEsol": 13.5, "LDA": 14.1, "methods_agree_on_the_sign": "yes"}}, "r²SCAN+rVV10_structure_at_the_top_by_the_layered_hexagonal_structure": {"cell_A": [[9.414, 0.0, 0.0], [0.0, 10.87, 0.0], [0.0, 0.0, 11.412]], "fractional_positions": {"Ga": "0.0035 0.9932 0.9214; 0.1620 0.2417 0.9655; 0.0198 0.1606 0.2099; 0.1861 0.4085 0.2844; 0.9834 0.0035 0.4766; 0.1602 0.2430 0.4905; 0.9867 0.1724 0.7160; 0.1499 0.4206 0.6620; 0.0028 0.4976 0.9490; 0.1521 0.7512 0.9809; 0.0154 0.6709 0.2423; 0.1780 0.9287 0.2526; 0.9906 0.4999 0.4485; 0.1670 0.7553 0.4623; 0.9737 0.6732 0.6447; 0.1528 0.9169 0.6739; 0.3203 0.0009 0.9822; 0.4854 0.2512 0.9443; 0.3507 0.1686 0.2834; 0.5122 0.4016 0.2350; 0.5190 0.2565 0.5207; 0.3245 0.1635 0.6971; 0.3253 0.4879 0.9822; 0.4900 0.7466 0.9826; 0.5063 0.9238 0.2130; 0.5154 0.7525 0.4684; 0.4842 0.9149 0.7605; 0.8415 0.2533 0.9757; 0.6706 0.1628 0.1731; 0.6774 0.0005 0.4662; 0.8297 0.2488 0.4422; 0.6650 0.1645 0.7638; 0.8205 0.4234 0.7110; 0.6626 0.4972 0.9857; 0.8365 0.7378 0.9674; 0.8580 0.9190 0.1691; 0.6771 0.5013 0.4549; 0.8305 0.7598 0.4070; 0.6553 0.6768 0.7192; 0.8185 0.9141 0.7170", "Sc": "0.3545 0.9938 0.4914; 0.4999 0.4288 0.7373; 0.3217 0.6529 0.2070; 0.3507 0.5068 0.4904; 0.2931 0.6668 0.7611; 0.6671 0.9944 0.9692; 0.8533 0.4172 0.1928; 0.6614 0.6679 0.1974", "N": "0.0332 0.0000 0.1718; 0.1726 0.2403 0.2706; 0.9846 0.1687 0.4994; 0.1583 0.4152 0.4728; 0.9879 0.9991 0.7259; 0.1581 0.2509 0.6851; 0.9978 0.1642 0.9263; 0.1607 0.4072 0.9736; 0.0394 0.5064 0.2319; 0.1727 0.7636 0.2704; 0.9900 0.6705 0.4597; 0.1525 0.9262 0.4877; 0.9792 0.5026 0.6652; 0.1439 0.7497 0.6725; 0.0026 0.6620 0.9270; 0.1707 0.9085 0.9386; 0.3538 0.9979 0.2838; 0.5090 0.2383 0.2212; 0.3470 0.1825 0.4837; 0.5400 0.4235 0.5370; 0.3291 0.9951 0.6894; 0.4899 0.2396 0.7432; 0.3286 0.1659 0.9964; 0.4918 0.4223 0.9345; 0.3609 0.4872 0.2875; 0.4822 0.7633 0.1807; 0.3430 0.6850 0.4676; 0.5377 0.9062 0.5232; 0.3159 0.5049 0.6848; 0.4881 0.7430 0.7699; 0.3159 0.6561 0.0007; 0.4784 0.9132 0.9501; 0.6741 0.9928 0.1664; 0.8487 0.2335 0.1853; 0.6662 0.1655 0.4672; 0.8303 0.4127 0.4059; 0.6623 0.9958 0.7689; 0.8200 0.2587 0.7324; 0.6628 0.1814 0.9694; 0.8423 0.4215 0.9978; 0.6555 0.4861 0.1691; 0.8508 0.7537 0.2168; 0.6662 0.6625 0.4124; 0.8352 0.9293 0.4041; 0.6828 0.5205 0.7710; 0.8053 0.7605 0.6573; 0.6661 0.6697 0.0039; 0.8533 0.9039 0.9817"}}, "run_times": ["one route's r²SCAN+rVV10 relaxations and elastic bands in our DFT code, with starts and steps from PET-MAD (96 atoms): 1,066 s on 8 vCPUs (AMD EPYC).", "a search for paths with PET-MAD, and its r²SCAN+rVV10 saddles in our DFT code, 2 runs (96 atoms): 1,680 to 4,023 s each on 16 vCPUs (AMD EPYC).", "r²SCAN+rVV10 single points in our DFT code, with a search for lower electronic states and Bader charges (96 atoms): 588 s on 8 vCPUs (AMD EPYC).", "the phases, bands and saddle relaxed again in r²SCAN, in our DFT code, with steps from PET-MAD (96 atoms): 961 s on 8 vCPUs (AMD EPYC).", "r²SCAN single points in our DFT code, with a search for lower electronic states (96 atoms): 874 s on 8 vCPUs (Intel Xeon).", "the phases, bands and saddle relaxed again in PBEsol, in our DFT code, with steps from PET-MAD (96 atoms): 458 s on 8 vCPUs (AMD EPYC).", "PBEsol single points in our DFT code, with a search for lower electronic states (96 atoms): 67 s on 8 vCPUs (AMD EPYC).", "the phases, bands and saddle relaxed again in LDA, in our DFT code, with steps from PET-MAD (96 atoms): 893 s on 8 vCPUs (Intel Xeon).", "LDA single points in our DFT code, with a search for lower electronic states (96 atoms): 151 s on 8 vCPUs (Intel Xeon).", "HSE06 single points in our DFT code, with a search for lower electronic states (96 atoms): 718 s on 16 vCPUs (AMD EPYC).", "r²SCAN+rVV10 single points in our DFT code, with a search for lower electronic states and Berry phases (96 atoms): 575 s on 16 vCPUs (AMD EPYC).", "r²SCAN single points in our DFT code, with a search for lower electronic states and Berry phases (96 atoms): 822 s on 8 vCPUs (Intel Xeon).", "PBEsol single points in our DFT code, with a search for lower electronic states and Berry phases (96 atoms): 140 s on 8 vCPUs (AMD EPYC).", "LDA single points in our DFT code, with a search for lower electronic states and Berry phases (96 atoms): 261 s on 8 vCPUs (Intel Xeon)."]}